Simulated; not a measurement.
{"reaction": "[MoO₃(OH)]⁻ + HF + H₂O ⇌ [MoO₃F(H₂O)₂]⁻", "what": "Exchange of hydroxide, oxide or water for HF, to give Mo(VI) with 1 × fluoride, at a net charge of −1", "ligand": {"name": "fluoride", "as_a_neutral_molecule": "HF", "SMILES_without_its_movable_protons,_and_with_its_donors_numbered": "[F-:1]"}, "about": "An equilibrium in water at 25 °C and infinite dilution, of the sort that decides what wet etches, cleans and polishes dissolve and keep in solution. A complex here has one central atom, and is given in its lowest form found, with whatever number of bound waters that has. Ions and ligands are crossed to fill series, so many of these species would really precipitate, polymerise or react further, or form too slowly to be seen, and none of that is considered.", "series": ["Exchange of hydroxide, oxide or water for HF, to give M(VI) with 1 × fluoride, at a net charge of −1", "Exchange of hydroxide, oxide or water for L, with a charge of 0, to give Mo(VI) with 1 × L, at a net charge of −1", "Exchange of hydroxide, oxide or water for HF, to give Mo(VI) with n × fluoride, at a net charge of −1", "Exchange of hydroxide, oxide or water for HF, to give Mo(VI) with 1 × fluoride, at a net charge of q"], "method": {"solvent": "There are two models of the water, both inside a continuum. The fuller one gives each solute 12 explicit outer waters, beyond any that are bound to its centre. The other has no outer waters. The continuum has no hydrogen bonds, and hydrates small or highly charged ions too weakly, so without outer waters a reaction that neutralises charge is often too favourable by many powers of ten.", "structures": "The learned potential OrbMol-v2, with a cheap continuum and corrections from DFT, searched the number of bound waters, the donors, the protons' places, the shape and the conformation. The lowest forms were then relaxed in B3LYP-D4 by PySCF, in C-PCM water with SMD's radii, with def2-SVP on H to F, def2-TZVP on heavier atoms (less the main groups' f functions), and diffuse functions on N, chalcogens and halogens. They were ranked by their free energy in ωB97M-V, the main method, less 8 kJ/mol for each bound water, which is our estimate of its gain from outer waters. The lowest was given outer waters, as were any close second and any likely form with one or two more bound waters, which may last only among outer ones. The lowest of those was then taken, by that method and the potential's vibrations, or by DFT's own where those were in doubt. It's used in every method. The model with no outer waters uses the form from which that cluster was begun, which needn't be its own lowest. Except under its clusters, a species is described below as it is with no outer waters.", "outer_waters": "The learned potential searched about 250 arrangements of the outer waters on that form, and B3LYP-D4 relaxed the whole of the likeliest cluster in which the solute keeps its protons and ligands. Its vibrations are from one-sided differences of DFT's forces, less the potential's estimate of their anharmonic error. A solute X has the chemical potential of X(H₂O)₁₂, less that of (H₂O)₁₂ at a twelfth of the liquid's concentration. One minimum so stands for the liquid's many arrangements. Bound waters may come off as it relaxes, which leaves more than 12 outer ones, and those further ones are subtracted at water's own chemical potential. The solute's conformation isn't searched again among the waters, so it may keep an inner hydrogen bond that they would really open. A free ligand, or an ion with only water's ligands, usually has the mean of two or three independent searches. Any CCSD(T) value with outer waters is ωB97M-V's, plus what CCSD(T) changes in the reaction without them, in which each proton is for this counted as H₃O⁺ less H₂O. There is none if a species has another form among the waters.", "free_energies": "All methods share the terms for nuclear motion: a rigid rotor with B3LYP-D4's unscaled harmonic vibrations, from differences of its forces, with Grimme's free-rotor entropy for modes under about 100 cm⁻¹. Small imaginary wavenumbers, which waters' nearly free turns often give, count as real. The terms include the spin's multiplicity and the symmetry number, which for a complex and its clusters is that of its donors on the nearest ideal polyhedron, halved if it's chiral and its ligand isn't. A linear complex has the whole molecule's, if that is larger. Other forms, conformers and orbital degeneracy aren't counted. Solutes are at 1 mol/L, and water is the pure liquid.", "stand_ins": "So it searched again, with a closed-shell element standing in for the centre, for the forms and outer waters of [MoO₃(OH)]⁻, and for the forms and outer waters of [MoO₃F(H₂O)]⁻. DFT relaxed both results with the real element, and the second was taken if it was clearly lower or a new form.", "energies": "Final energies are single points by PySCF, in the def2-TZVPD basis with density fitting, in SMD's continuum of water at 25 °C, with SMD18's radii for Br and I and at least 2 Å for each metal. Elements past Kr have def2's scalar-relativistic core potentials, and there is no other relativity, no spin–orbit coupling and no counterpoise correction. The second continuum is C-PCM, with 1.2 times the van der Waals radii (1.32 Å for H, and at least 2.4 Å for metals) and no surface tensions. The values in a vacuum are on the same structures. There most ions with two or more negative charges don't bind their last electrons, which only the basis holds in. CCSD(T) is a composite estimate of its basis limit in a vacuum, with ωB97M-V's solvation energy added: Hartree–Fock in quadruple zeta, MP2's correlation extrapolated from triple and quadruple zeta (both by PySCF), and Psi4's DLPNO-CCSD(T) less its local MP2 in triple zeta, with its normal cut-offs, but for a tight one on pairs and looser ones on triples. The bases are jun-cc-pV(n+d)Z for H, B to F and Al to Cl, cc-pwCVnZ for the d block, and aug-cc-pwCVnZ less its highest diffuse shell for the heavier p block, with core potentials from Cu on. The d block's outer cores and the heavier p block's d shells are correlated, and other cores are frozen. On 14 small reactions of ours, the local approximation was 0.014 eV (0.6% of their mean size) from canonical CCSD(T) on average, and at most 0.04 eV (3%), and bound every complex a little too weakly. The local approximation can err more for a metal's oxo ions than for other species. On seven such reactions it was within 0.04 eV of canonical CCSD(T) for four, and off by 1.0, 2.2 and 2.3 powers of ten for the rest, the last being for HMnO₄'s pKa with no outer waters, which it puts at −2.0 against the canonical −4.3 (about 50% off).", "water": "With outer waters, a water molecule's chemical potential is the step from (H₂O)₁₂ to (H₂O)₁₃, by the means of about 16 searches of each. Without them, it's that of one molecule in the continuum, at 55.34 mol/L.", "properties": "Charges, spins and Wiberg's bond orders are of ωB97M-V's orbitals in SMD, in intrinsic atomic orbitals that are built on the free atoms' Hartree–Fock orbitals. The frontier levels are that calculation's too, where the lowest empty one is often a diffuse state, and the dipole is about the centre of mass.", "tests": "Of 464 species that were searched again with twice the starts, 13 came out over 14 kJ/mol lower with outer waters, which is 2.5 powers of ten in a constant, and 13 as much higher. The largest fall was 25 kJ/mol. Of 925 searches of outer waters on ions that had several, 1 ended over 25 kJ/mol above their middle one, or the lower of two. Such a stray is left out, but wouldn't be noticed in a complex with a ligand, which nearly always has only one. In 189 reactions with no outer waters, ωB97M-V/def2-QZVPPD was 2.9 kJ/mol from the main method on average (4.2% of their free energies' mean size). In 189 reactions with no outer waters, ωB97M-V by Psi4 was 0.9 kJ/mol from the main method on average (1.3% of their free energies' mean size).", "runs": "The runs below include those on rival forms, whose warnings needn't apply to the forms that are used."}, "results": [{"model": "with 12 outer waters", "equation": "[MoO₃(OH)]⁻ + HF + H₂O ⇌ [MoO₃F(H₂O)₂]⁻", "known_error": "We found too few measured constants of this sort to check it. As a rough guide, this is the check of our binding constants. Against 553 binding constants that were measured, or follow from measured constants, ωB97M-V's values with 12 outer waters were 2.5 powers of ten off on average (50% of their mean size), with a mean error of +1.8.", "scatter": "Independent searches of one solute's outer waters scatter by about 6 kJ/mol, which here is a standard deviation of about 1.3 in the value.", "log₁₀ K of exchange": {"ωB97M-V": 1.7, "PBE0-D3(BJ)": -3.3, "r²SCAN-D4": -0.5}, "agreement": "The 3 methods differ in sign, and span 5.0, or 294% of ωB97M-V's value. They share the structures and the model of the water, whose errors aren't in that spread."}, {"model": "with no outer waters", "equation": "[MoO₃(OH)]⁻ + HF ⇌ [MoO₃F(H₂O)]⁻", "known_error": "We found too few measured constants of this sort to check it. As a rough guide, this is the check of our binding constants. Against 553 binding constants that were measured, or follow from measured constants, ωB97M-V's values with no outer waters were 9.3 powers of ten off on average (185% of their mean size), with a mean error of +9.3.", "log₁₀ K of exchange": {"ωB97M-V": 3.0, "PBE0-D3(BJ)": 2.2, "r²SCAN-D4": 4.0, "LC-ωPBE-D3(BJ)": 2.7, "CCSD(T)": 2.4}, "agreement": "The 5 methods agree in sign, and span 1.8, or 60% of ωB97M-V's value. They share the structures and the model of the water, whose errors aren't in that spread.", "in_another_continuum": {"ωB97M-V in C-PCM": 3.3}}], "free_energy's_parts_kJ_per_mol": {"ωB97M-V energy in a vacuum": -55.2, "ωB97M-V SMD solvation": 1.2, "B3LYP-D4 nuclear motion, with spin and symmetry": 36.9, "total with no outer waters": -17.2, "ωB97M-V change to the model with outer waters": 7.7, "total with 12 outer waters": -9.5}, "species": [{"species": "[MoO₃(OH)]⁻", "spin": "singlet", "coordination_number": 4, "shape": "tetrahedral", "bonds_to_the_centre": [{"donor": "O", "B3LYP-D4_lengths_Å": [1.736, 1.738, 1.738], "ωB97M-V_bond_orders": [1.5, 1.48, 1.48]}, {"donor": "OH", "B3LYP-D4_lengths_Å": [1.916], "ωB97M-V_bond_orders": [0.71]}], "ωB97M-V_charges_e": {"Mo": 1.88, "O, on average": -0.81, "OH": -0.45}, "most_positive_proton": {"on": "O", "ωB97M-V_charge_e": 0.415, "B3LYP-D4_bond_length_Å": 0.972}, "ωB97M-V_levels_eV": {"highest filled": -10.364, "lowest empty": 0.836}, "ωB97M-V_dipole_D": 4.85, "ωB97M-V_SMD_solvation_energy_kJ_per_mol": -283.3, "CCSD_T1_diagnostic": 0.0261, "B3LYP-D4_zero_point_energy_kJ_per_mol": 55.8, "symmetry_number": 3, "searched": {"relaxations by the learned potential": 528, "constitutions ranked by DFT": 25, "forms that DFT began to relax": 13}, "its_clusters_with_outer_waters": [{"hydrogen_bonds_given_to_the_outer_waters": 1, "hydrogen_bonds_taken_from_them": 7, "ωB97M-V_charge_on_them_e": -0.24, "B3LYP-D4_bonds_to_the_centre_Å": {"O": [1.742, 1.743, 1.754], "OH": [1.863]}, "ωB97M-V_chemical_potential_less_that_with_no_outer_waters_kJ_per_mol": 3.2}, {"hydrogen_bonds_given_to_the_outer_waters": 1, "hydrogen_bonds_taken_from_them": 6, "ωB97M-V_charge_on_them_e": -0.2, "B3LYP-D4_bonds_to_the_centre_Å": {"O": [1.74, 1.747, 1.747], "OH": [1.873]}, "ωB97M-V_chemical_potential_less_that_with_no_outer_waters_kJ_per_mol": 5.3}, {"hydrogen_bonds_given_to_the_outer_waters": 1, "hydrogen_bonds_taken_from_them": 6, "ωB97M-V_charge_on_them_e": -0.19, "B3LYP-D4_bonds_to_the_centre_Å": {"O": [1.739, 1.747, 1.748], "OH": [1.872]}, "ωB97M-V_chemical_potential_less_that_with_no_outer_waters_kJ_per_mol": 5.3}]}, {"species": "HF", "spin": "singlet", "most_positive_proton": {"on": "F", "ωB97M-V_charge_e": 0.511, "B3LYP-D4_bond_length_Å": 0.936}, "ωB97M-V_most_negative_donor's_charge_e": -0.51, "ωB97M-V_levels_eV": {"highest filled": -14.327, "lowest empty": 2.126}, "ωB97M-V_dipole_D": 2.17, "ωB97M-V_SMD_solvation_energy_kJ_per_mol": -17.9, "CCSD_T1_diagnostic": 0.01, "B3LYP-D4_zero_point_energy_kJ_per_mol": 23.4, "symmetry_number": 1, "searched": {"relaxations by the learned potential": 88, "constitutions ranked by DFT": 1, "forms that DFT began to relax": 1}, "its_clusters_with_outer_waters": [{"hydrogen_bonds_given_to_the_outer_waters": 1, "hydrogen_bonds_taken_from_them": 2, "ωB97M-V_charge_on_them_e": 0.17, "ωB97M-V_chemical_potential_less_that_with_no_outer_waters_kJ_per_mol": -12.1}, {"hydrogen_bonds_given_to_the_outer_waters": 1, "hydrogen_bonds_taken_from_them": 1, "ωB97M-V_charge_on_them_e": 0.16, "ωB97M-V_chemical_potential_less_that_with_no_outer_waters_kJ_per_mol": -9.1}, {"hydrogen_bonds_given_to_the_outer_waters": 1, "hydrogen_bonds_taken_from_them": 2, "ωB97M-V_charge_on_them_e": 0.17, "ωB97M-V_chemical_potential_less_that_with_no_outer_waters_kJ_per_mol": -8.6}]}, {"species": "[MoO₃F(H₂O)]⁻", "spin": "singlet", "coordination_number": 5, "shape": "distorted trigonal bipyramidal", "opposite_each_other": ["H₂O and O"], "bonds_to_the_centre": [{"donor": "F", "B3LYP-D4_lengths_Å": [1.927], "ωB97M-V_bond_orders": [0.53]}, {"donor": "O", "B3LYP-D4_lengths_Å": [1.732, 1.735, 1.735], "ωB97M-V_bond_orders": [1.54, 1.5, 1.5]}, {"donor": "H₂O", "B3LYP-D4_lengths_Å": [2.574], "ωB97M-V_bond_orders": [0.11]}], "ωB97M-V_charges_e": {"Mo": 1.89, "F": -0.6, "O, on average": -0.79, "H₂O": 0.07}, "most_positive_proton": {"on": "O", "ωB97M-V_charge_e": 0.42, "B3LYP-D4_bond_length_Å": 0.97}, "ωB97M-V_levels_eV": {"highest filled": -10.288, "lowest empty": 0.784}, "ωB97M-V_dipole_D": 6.75, "ωB97M-V_SMD_solvation_energy_kJ_per_mol": -300.1, "CCSD_T1_diagnostic": 0.0245, "B3LYP-D4_zero_point_energy_kJ_per_mol": 91.5, "symmetry_number": 1, "searched": {"relaxations by the learned potential": 396, "constitutions ranked by DFT": 21, "forms that DFT began to relax": 15}, "other_forms": [{"form": "[MoO₃F]⁻", "spin": "singlet", "shape": "tetrahedral", "donors": {"F": 1, "O": 3}, "free_energy_above_it_with_no_outer_waters_kJ_per_mol": {"ωB97M-V": -16.4, "PBE0-D3(BJ)": -19.4, "r²SCAN-D4": -12.5, "LC-ωPBE-D3(BJ)": -20.1}}, {"form": "[MoO₂F(OH)₂]⁻", "spin": "singlet", "shape": "square pyramidal", "donors": {"F": 1, "O": 2, "OH": 2}, "free_energy_above_it_with_no_outer_waters_kJ_per_mol": {"ωB97M-V": 5.9, "PBE0-D3(BJ)": 7.7, "r²SCAN-D4": 5.7, "LC-ωPBE-D3(BJ)": 4.5}}], "B3LYP-D4_harmonic_wavenumbers_cm⁻¹": "104 114 136 186 208 257 302 331 342 407 487 567 857 858 954 1584 3763 3840", "B3LYP-D4_atoms_Å": "Mo 0.000 0.000 0.000; F -1.586 -0.914 0.602; O -0.210 -0.201 -1.708; O 0.062 1.715 0.257; O -0.054 -0.006 2.574; O 1.537 -0.720 0.361; H 0.646 0.566 2.926; H -0.877 0.376 2.920", "forms_compared_with_outer_waters": {"about": "Each is from its own search, and as DFT left it. Their free energies are by ωB97M-V and the learned potential's vibrations, and are unsure by about 10 kJ/mol. ", "forms": [{"form": "[MoO₃F(H₂O)₂]⁻", "spin": "singlet", "shape": "octahedral", "donors": {"F": 1, "O": 3, "H₂O": 2}, "free_energy_kJ_per_mol": 0}, {"form": "[MoO₃F(H₂O)]⁻", "spin": "singlet", "shape": "trigonal bipyramidal", "donors": {"F": 1, "O": 3, "H₂O": 1}, "free_energy_kJ_per_mol": 18}]}, "its_clusters_with_outer_waters": [{"its_form_in_this_cluster": {"form": "[MoO₃F(H₂O)₂]⁻", "spin": "singlet", "shape": "octahedral", "donors": {"F": 1, "O": 3, "H₂O": 2}}, "hydrogen_bonds_given_to_the_outer_waters": 4, "hydrogen_bonds_taken_from_them": 7, "ωB97M-V_charge_on_them_e": -0.13, "B3LYP-D4_bonds_to_the_centre_Å": {"F": [2.083], "O": [1.734, 1.748, 1.752], "H₂O": [2.301, 2.311]}, "ωB97M-V_chemical_potential_less_that_with_no_outer_waters_kJ_per_mol": 2.3}], "the_first_cluster's_B3LYP-D4_atoms_Å": "Mo 0.000 0.000 0.000; F -1.479 -1.394 0.456; O 0.143 -0.602 -1.620; O 0.713 1.598 -0.092; O -0.993 0.738 1.952; O 1.180 -0.900 0.923; H -0.893 1.697 2.160; H -0.791 0.245 2.786; O -1.934 1.061 -0.654; H -1.989 2.018 -0.400; H -2.769 0.641 -0.342; O -3.984 -0.516 0.302; H -3.164 -1.022 0.498; H -4.314 -0.228 1.167; O -0.450 -0.728 4.182; H -0.704 -1.588 3.749; H -1.056 -0.610 4.929; O -3.084 1.334 -3.944; H -3.235 1.344 -4.900; H -2.100 1.338 -3.845; O -0.619 3.421 2.418; H 0.365 3.307 2.429; H -0.863 3.804 3.273; O -1.069 -2.899 2.692; H -0.163 -3.233 2.498; H -1.298 -2.392 1.882; O -1.973 3.688 0.027; H -2.837 4.103 0.164; H -1.521 3.708 0.904; O 1.966 2.637 2.087; H 2.044 1.823 2.642; H 1.607 2.291 1.233; O 2.105 0.147 3.318; H 1.301 -0.068 3.833; H 1.902 -0.261 2.445; O 1.554 -3.428 1.888; H 2.201 -3.360 2.606; H 1.512 -2.521 1.501; O -0.347 1.363 -3.602; H -0.165 0.639 -2.965; H -0.203 2.183 -3.074; O 4.441 3.768 1.654; H 4.459 4.579 2.183; H 3.550 3.377 1.826; O 0.130 3.544 -1.896; H 0.477 2.879 -1.255; H -0.696 3.823 -1.456"}], "run_times": ["a search by a learned potential (OrbMol-v2, with a cheap continuum), with single points by B3LYP-D4 in C-PCM water in PySCF, 4 runs (2 to 15 atoms): 18 to 77 s each on 8 vCPUs (AMD EPYC, Intel Xeon).", "relaxation of the likeliest forms by B3LYP-D4 in C-PCM water, in PySCF, 6 runs (2 to 9 atoms): 16 to 194 s each on 4 vCPUs (AMD EPYC).", "a search by a learned potential (OrbMol-v2, with a cheap continuum), with single points and forces by B3LYP-D4 in C-PCM water in PySCF, 2 runs (14 to 15 atoms): 124 to 166 s each on 8 vCPUs (AMD EPYC).", "a search by a learned potential (OrbMol-v2, with a cheap continuum and a closed-shell stand-in for the centre), with single points by B3LYP-D4 in C-PCM water in PySCF (15 atoms): 79 s on 8 vCPUs (AMD EPYC).", "a search by a learned potential (OrbMol-v2, with a cheap continuum and a closed-shell stand-in for the centre), with single points and forces by B3LYP-D4 in C-PCM water in PySCF, 2 runs (14 to 15 atoms): 100 to 181 s each on 8 vCPUs (AMD EPYC, Intel Xeon).", "vibrations by B3LYP-D4 in C-PCM water, in PySCF, 6 runs (2 to 8 atoms): 5 to 130 s each on 4 vCPUs (AMD EPYC, Intel Xeon).", "def2-TZVPD single points in PySCF, in four functionals in SMD water, and in ωB97M-V also in C-PCM and a vacuum, 10 runs (2 to 11 atoms): 9 to 248 s each on 4 vCPUs (AMD EPYC).", "a search for forms with more bound waters by a learned potential (OrbMol-v2, with a cheap continuum), with single points by B3LYP-D4 in C-PCM water in PySCF, 2 runs (12 to 14 atoms): 43 to 48 s each on 8 vCPUs (AMD EPYC, Intel Xeon).", "a search of outer waters by a learned potential (OrbMol-v2, with a cheap continuum), 9 runs (38 to 47 atoms): 374 to 1,168 s each on 32 vCPUs (AMD EPYC, Intel Xeon).", "relaxation with outer waters by B3LYP-D4 in C-PCM water, in PySCF, 15 runs (38 to 47 atoms): 313 to 1,365 s each on 16 vCPUs (AMD EPYC, Intel Xeon).", "a search of outer waters by a learned potential (OrbMol-v2, with a cheap continuum), with a closed-shell stand-in for the centre, 6 runs (41 to 47 atoms): 408 to 1,147 s each on 32 vCPUs (AMD EPYC, Intel Xeon).", "vibrations with outer waters by B3LYP-D4 in C-PCM water, in PySCF, 8 runs (38 to 47 atoms): 856 to 1,817 s each on 32 vCPUs (AMD EPYC, Intel Xeon).", "def2-TZVPD single points in PySCF, in three functionals in SMD water, 6 runs (41 to 47 atoms): 581 to 1,039 s each on 16 vCPUs (AMD EPYC).", "def2-TZVPD single points in PySCF, in three functionals in SMD water, 3 runs (38 atoms): 551 to 857 s each on 8 vCPUs (AMD EPYC, Intel Xeon).", "relaxation of the likeliest forms by B3LYP-D4 in C-PCM water, in PySCF, 3 runs (11 atoms): 114 to 172 s each on 8 vCPUs (AMD EPYC)."]}